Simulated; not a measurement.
{"formula": "YFeF6", "space_group": "R-3", "property": "refractive index and optical absorption", "method": {"name": "r²SCAN+U by independent particles, moved to HSE06's gap, without excitons, local fields, phonons or spin–orbit coupling", "program": "dft", "known_error": "We have no test on magnets, and in our tests on 54 other crystals with direct gaps over 1.2 eV, it missed the refractive index measured below the gap by 3% on average."}, "notes": ["In a magnet one shift for all transitions is crude, and those within an ion's own shell, which colour many such crystals, are missing.", "The onsets share the error of HSE06's gap. In our tests on 44 magnetic insulators of 3d metals, HSE06 missed the measured gap, mostly an edge of absorption, by 0.7 eV on average, and was usually too wide.", "The remaining notes are on the crystal's structure and ground state.", "In our tests on five chlorides and bromides, the gap in r²SCAN with a U was up to 1.5 eV too narrow. We have tested no fluoride, whose gap may be several eV too narrow.", "r²SCAN+U can choose the wrong magnetic order, or give one to a crystal that really has none."], "values": {"refractive_index_at_long_wavelengths": 1.45, "electronic_permittivity": 2.12, "refractive_index_at_589_nm": 1.47, "birefringence_at_long_wavelengths": 0.003, "birefringence_at_589_nm": 0.003, "abbe_number": 54, "onset_of_direct_absorption_at_1_per_μm_eV": 5.65, "onset_above_band_gap_eV": 0.04, "onset_of_direct_absorption_at_10_per_μm_eV": 6.53, "direct_absorption_at_589_nm_per_μm": 0, "efficiency_of_an_ideal_solar_cell_0.5_μm_thick_by_direct_absorption_percent": 0.0}, "structure": {"cell": {"a": 5.543, "c": 14.29}, "sites": [["Y", "3a", 0, 0, 0], ["Fe", "3b", 0, 0, 0.5], ["F", "18f", 0.0215, 0.4204, 0.2452]], "relaxed_in": "r²SCAN+U (U = 2.5 eV on Fe)", "starting_structure": "a calculated one, made by putting other elements into a structure from the Materials Project or the Crystallography Open Database and relaxing it with the learned potential PET-OMat"}, "ground_state": {"method": "r²SCAN+U", "program": "dft", "energy_above_hull_meV_per_atom": 57, "magnetic_order": "antiferromagnetic"}, "notes_on_the_results": {"notes": ["Every transition is moved up by 1.35 eV, which makes the least direct gap 5.61 eV, as in HSE06. That is also its band gap.", "The transition across r²SCAN+U's least direct gap is forbidden or nearly so: its Kane energy 2|p|²/m is under 0.01 eV. No transition at that point up to 3.0 eV higher has a mean Kane energy of 1 eV.", "The polarisations' onsets lie close together: their spread, from where one reaches 1 per μm to where all do, is 0.01 eV.", "Up to 13 eV, the mean ε₂, smoothed by 0.1 eV, has 5 peaks, of which the lowest in energy and the most prominent are 2.8 at 6.7 eV, 1.0 at 7.7 eV, 2.7 at 9.3 eV and 2.5 at 11.3 eV."]}, "run_times": {"this_property": ["HSE06 single point with band energies (16 atoms, 25 k-points, bands at 3 k-points, spin-polarised): 30 s on 16 vCPUs (AMD EPYC).", "r²SCAN+U single point with independent-particle optics (16 atoms, 196 k-points, 142 bands, k·p interpolation between the k-points, spin-polarised): 46 s on 16 vCPUs (AMD EPYC).", "r²SCAN+U single point with independent-particle optics (16 atoms, 196 k-points, 1 k-point for the optics, 50 empty bands, spin-polarised): 29 s on 16 vCPUs (AMD EPYC).", "Together these used 28 vCPU-minutes."]}}